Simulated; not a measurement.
{"property": "binding of a point defect to a dislocation", "host": "Ge", "host_structure": "diamond-cubic", "dislocation": "30° Shockley partial", "burgers_vector": "1/6⟨112⟩, 2.32 Å long", "line": "⟨110⟩", "glide_plane": "{111}", "form": "glide set, with its core atoms paired along the line", "defect": "W in place of Ge", "series": ["Substitutes for Ge, and its vacancy, at the 30° Shockley partial in Ge, by defect", "W in place of Ge at the dislocations of Ge, by dislocation", "Substitutional W at the 30° Shockley partial in diamond-cubic elements, by host"], "definition": "The defect's energy in the perfect crystal less that at its best place found at the core, each over the same cell without it, so that a positive value means attraction. The defect is defined by the atoms added and removed, and may take any shape. The main value has the Fermi level at the middle of each method's own gap, and on each side the charge that HSE06 makes stable there, among those found. The cores' own bands keep their filling.", "cell": "A periodic cell of 576 atoms, 16.1 Å long along the line, has two straight dislocations of opposite sign, joined by a ribbon of intrinsic stacking fault. Each lies 19 Å from the nearest other, and the cell was strained to cancel its mean stress, except along the line. One dislocation takes the defect.", "method": "Plane-wave PAW DFT in our DFT code, at 0 K, with no vibrations or spin–orbit coupling. Every run has a cutoff of 330 eV (the middle of its fade, and below the program's default for many elements), with our DFT code's larger frozen core for Ge, and Gaussian smearing of 0.01 eV. r²SCAN relaxed the structures, at its own lattice. The values in HSE06 and a dielectric-dependent r²SCAN hybrid (5.6% exact exchange, which is 1/ε∞ in r²SCAN) are single points on those. Each supercell's energy follows our DFT code's search for lower electronic states, magnetic ones included. The reference is a perfect supercell of 576 atoms with the same length along the line. Forces are under 0.02 eV/Å, at the k-point (¼, ¼, ¼). Charged cells have Kumagai and Oba's correction, with r²SCAN's static permittivity (a mean of 17.7), and the two cells are aligned by the potential at the atoms farthest from the cores. A charge counts only where our own test finds its carriers bound to the defect, and not spread through the cell or along a core. A carrier that only a hybrid's own relaxation would trap is missed.", "search": "At the core the learned potential PET-MAD made 79 relaxations, from unlike sites and from random leaps. At each charge of the main search another learned potential relaxed 59 starts. DFT relaxed 19 structures: the lowest of those and some sites picked for their strain or bonding, and at other charges its own lowest and some with a bond opened. The perfect crystal was searched likewise, with 8 in DFT.", "known_errors": "This kind of calculation missed its small check against measurements. In Si, r²SCAN binds neutral O 44% and neutral B 90% more strongly than measured, and neutral Au 53% more weakly, though measurements average over sites. A weaker check of sites, mostly against images of nitride alloys, passed with 9 of 10: in eight cases in GaN, AlN and diamond (four from one experiment) r²SCAN puts the solute on the observed side of the core, as its size alone would, and in GaN it picks the dislocation that gathers more Al, but not the one that gathers more Mg. Binding energies in other hosts, and the charge levels, are unchecked. In 15 repeats, a cell with 1.8 times the atoms changed r²SCAN's binding by 0.025 eV (3%) on average, and by up to 0.08 eV (20%) for a charged dopant in GaAs. In 5, a longer line changed it by 0.016 eV (1%) on average. In 29 random cases, two searches from different seeds, one twice as wide and neither with exchanges of atoms, gave main values within 0.05 eV in 25. For a vacancy and an interstitial in SiC they differed by 0.6 and 0.7 eV (19 and 66%). In 6 cases the energy at some charge differed by over 0.1 eV, so the other charges and the levels are less sure. On 67 bindings in 14 semiconductors, r²SCAN in VASP differed by 0.024 eV (2%) on average, and at most by 0.18 eV (43%), for Cu in InP. That leaves out five in which VASP ended in another spin state, and those in which it gave no value. In 58 tests of r²SCAN, PBEsol and RPBE on small cells, these settings gave forces within 0.5% of those at 600 eV with the default cores.", "doubts": ["Some of these results are doubtful; see the notes after them."], "charge": {"at_the_core": 0, "in_the_perfect_crystal": 0}, "binding_energy_eV": {"r²SCAN": 0.26, "HSE06": 0.28, "dielectric-dependent r²SCAN hybrid": 0.26}, "agreement": "All find attraction. They span 0.02 eV, or 8% of their mean size.", "by_charge": {"+2": {"r²SCAN at the core": "leaves holes in a band", "r²SCAN in the perfect crystal": "9 Ge at 2.48–3.03 Å, 0.0 μB, and metastable, as freeing carriers to a band gains 1.54 eV"}, "+1": {"r²SCAN at the core": "not calculated", "r²SCAN in the perfect crystal": "9 Ge at 2.48–3.09 Å, 1.0 μB, and metastable, as freeing carriers to a band gains 1.35 eV"}, "0": {"r²SCAN at the core": "4 Ge at 2.48–2.52 Å, 2.0 μB", "r²SCAN in the perfect crystal": "4 Ge at 2.48–2.49 Å, 2.0 μB", "binding_eV": {"r²SCAN": 0.26, "HSE06": 0.28}}, "−1": {"r²SCAN at the core": "6 Ge at 2.42–2.80 Å, 1.0 μB", "r²SCAN in the perfect crystal": "4 Ge at 2.45 Å, 1.0 μB, and metastable, as freeing carriers to a band gains 0.19 eV"}, "−2": {"r²SCAN at the core": "5 Ge at 2.38–2.65 Å, 0.0 μB, but not stable while the clean core is neutral, so the core itself may hold these carriers", "r²SCAN in the perfect crystal": "4 Ge at 2.42 Å, 0.0 μB, and metastable, as freeing carriers to a band gains 0.57 eV"}}, "charge_levels": {"about": "Transitions between the charges that count, in eV above the perfect crystal's valence edge, so with no shallow, hydrogen-like ones. HSE06 has only the charges that r²SCAN makes stable in or near its gap, at the core or in the crystal. The core's are given only within the window in which the clean core stays neutral, as judged by the clean array's bands and by opening a bond to trap two carriers.", "r²SCAN": {"crystal's_gap": 0.34, "in_the_perfect_crystal": "none found", "window": [0.09, 0.23], "at_the_core": "none found", "binding_eV_with_the_Fermi_level_at_the_window's_ends": [0.26, 0.26]}, "HSE06": {"crystal's_gap": 0.77, "in_the_perfect_crystal": {"0/−1": 0.74}, "window": [0.11, 0.61], "at_the_core": {"0/−1": 0.43}, "binding_eV_with_the_Fermi_level_at_the_window's_ends": [0.28, 0.46]}}, "by_place": {"about": "r²SCAN's binding at each unlike place that it relaxed, with the charge 0 there and in the perfect crystal.", "columns": ["x from the core's middle (Å)", "y", "the clean site's volume (% over the crystal's)", "nearest atoms", "binding (eV)"], "rows": [[3.0, -3.2, 0.3, "4 Ge at 2.48–2.52 Å", 0.26], [-0.6, 1.1, 1.7, "6 Ge at 2.47–2.96 Å", 0.19], [0.8, 1.2, 2.3, "5 Ge at 2.44–2.60 Å, with 0 μB, for 2 in the crystal", 0.13], [-1.9, -0.1, 8.5, "4 Ge at 2.50–2.52 Å", 0.11], [11.2, -9.1, 0.1, "4 Ge at 2.48–2.49 Å", 0.0, "between the dislocations"], [2.8, 0.7, -3.3, "5 Ge at 2.43–2.67 Å, with 0 μB, for 2 in the crystal", -0.05], [-0.8, 3.6, -4.8, "6 Ge at 2.41–2.89 Å, with 0 μB, for 2 in the crystal", -0.21]]}, "structures_in_r²SCAN": {"about": "Of the main states. Atoms are given in Å from the guest, with z along the line, and at the core y normal to {111}. The crystal's nearest neighbours are 2.46 Å apart. A Löwdin charge depends on its basis, and suits only a comparison of the two places.", "clean_core": {"period_ang": 8.03, "in_8.03_ang_of_line": {"rings_of_3_4_5_or_7_atoms": {"5": 3}, "atoms_without_their_four_usual_neighbours": {}}, "shortest_and_longest_bonds_ang": {"Ge–Ge": [2.41, 2.57]}, "least_and_greatest_bond_angle_deg": [90, 126]}, "at_the_core": {"ang_from_the_core's_middle": 4.4, "side": "away from the extra half-plane (stretched)", "clean_site's_Voronoi_volume_percent_over_the_crystal's": 0.3, "clean_site's_neighbours": {"Ge": 4}, "electron's_potential_energy_at_the_clean_site_over_the_far_atoms'_eV": -0.04, "nearest_atoms": "4 Ge at 2.48–2.52 Å", "ang_off_its_site": 0.14, "host_atoms_that_moved_over_0.3_bonds": 0, "Lowdin_charge_e": 0.55, "moment_added_to_the_cell_muB": 2.0, "guest's_Hirshfeld_moment_muB": 1.57, "atoms": ["W 0.00 0.00 0.00", "Ge -1.26 0.66 -2.03", "Ge -1.10 0.77 2.09", "Ge -0.02 -2.51 -0.07", "Ge 2.41 0.72 0.12", "Ge -0.89 3.11 -1.41", "Ge -3.49 -0.03 1.61", "Ge 0.04 -0.13 -3.99", "Ge 0.47 3.95 0.50", "Ge 3.57 -0.15 -1.89", "Ge 1.15 -3.40 1.95", "Ge 0.05 -0.11 4.10", "Ge -0.75 3.18 2.49", "Ge -2.35 -3.37 -0.27", "Ge 3.56 -0.13 2.12", "Ge 1.15 -3.42 -2.04", "Ge 2.75 3.16 0.37", "Ge -3.62 -0.02 -2.43"]}, "in_the_perfect_crystal": {"nearest_atoms": "4 Ge at 2.48–2.49 Å", "ang_off_its_site": 0.0, "host_atoms_that_moved_over_0.3_bonds": 0, "Lowdin_charge_e": 0.54, "moment_added_to_the_cell_muB": 2.0, "guest's_Hirshfeld_moment_muB": 1.58, "relaxation_volume_from_the_cell's_pressure_ang3": 4.4, "atoms": ["W 0.00 0.00 0.00", "Ge 1.17 -0.83 -2.03", "Ge 1.17 -0.83 2.03", "Ge -2.34 -0.83 0.00", "Ge 0.00 2.49 0.00", "Ge 0.00 0.00 -4.03", "Ge 0.00 0.00 4.03", "Ge -3.49 0.00 2.01", "Ge -1.16 3.29 2.01", "Ge 1.16 -3.29 2.01", "Ge -1.16 3.29 -2.02", "Ge 2.33 3.29 0.00", "Ge 3.49 0.00 2.02", "Ge 3.49 0.00 -2.02", "Ge -2.33 -3.29 0.00", "Ge -3.49 0.00 -2.02", "Ge 1.17 -3.30 -2.02"]}}, "notes_on_the_results": {"doubts": ["Our DFT code warned of gap_may_close in HSE06 and the dielectric-dependent r²SCAN hybrid."]}, "run_times": ["r²SCAN relaxation of the host alone in the dipole's cell, with a search for lower electronic states, in our DFT code (576 atoms): 397 s on 32 vCPUs (AMD EPYC).", "a search of a defect's sites and shapes, with the learned potential PET-MAD, 2 runs (576 atoms): 263 to 288 s each on 16 vCPUs (Intel Xeon).", "r²SCAN relaxation of the defect in the dipole's cell, with a search for lower electronic states, in our DFT code, 19 runs (576 atoms): 50 to 214 s each on one H100.", "relaxations with a learned potential, and not DFT, 9 runs (576 atoms): 6 to 17 s each on one shared H100.", "HSE06 single point of the defect in the dipole's cell, with a search for lower electronic states, in our DFT code, 3 runs (576 atoms): 70 to 221 s each on one H100.", "HSE06 single point of the host alone in the dipole's cell, with a search for lower electronic states, in our DFT code (576 atoms): 48 s on one H200.", "r²SCAN relaxation of carriers that the clean core traps, in the dipole's cell, with a search for lower electronic states, in our DFT code, 2 runs (576 atoms): 408 to 462 s each on 32 vCPUs (AMD EPYC).", "dielectric-dependent r²SCAN hybrid single point of the defect in the dipole's cell, with a search for lower electronic states, in our DFT code (576 atoms): 74 s on one H100.", "dielectric-dependent r²SCAN hybrid single point of the host alone in the dipole's cell, with a search for lower electronic states, in our DFT code (576 atoms): 66 s on one H200.", "r²SCAN relaxation of the host alone in the perfect supercell, with a search for lower electronic states, in our DFT code (576 atoms): 359 s on 32 vCPUs (AMD EPYC).", "r²SCAN relaxation of the defect in the perfect supercell, with a search for lower electronic states, in our DFT code, 8 runs (576 atoms): 47 to 205 s each on one H100.", "HSE06 single point of the defect in the perfect supercell, with a search for lower electronic states, in our DFT code, 3 runs (576 atoms): 65 to 303 s each on one H100.", "HSE06 single point of the host alone in the perfect supercell, with a search for lower electronic states, in our DFT code (576 atoms): 46 s on one H200.", "dielectric-dependent r²SCAN hybrid single point of the defect in the perfect supercell, with a search for lower electronic states, in our DFT code (576 atoms): 71 s on one H100.", "dielectric-dependent r²SCAN hybrid single point of the host alone in the perfect supercell, with a search for lower electronic states, in our DFT code (576 atoms): 62 s on one H200."]}